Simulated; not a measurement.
{"formula": "Ca7Ni4Ge13", "space_group": "P4/m", "property": "electric field gradients and quadrupole couplings", "method": {"name": "r²SCAN", "program": "our DFT code", "known_error": "In our tests on 74 crystals, 83 quadrupole couplings of various elements lay typically 10% from the measured ones, and within 25% four times in five, though small ones can be far off."}, "notes": ["The gradients are for atoms at rest. Vzz is the tensor's principal value of largest size. A coupling is the size of eQVzz/h, for the isotope's tabulated quadrupole moment Q (Stone, IAEA, INDC(NDS)-0833, 2021). A site's number counts its element's sites in the structure's order.", "The gradient at Ni is less sure than the known error says. In our repeats of gradients over 0.3 × 10²¹ V/m² that passed our other checks, our DFT code's and VASP's sizes differed by over a quarter at 17 of 48 sites of Ni and 12 of 44 of Ir, against 4% of all others."], "caution": "Some of these results are doubtful; see the notes after them.", "structure": {"cell": {"a": 10.315, "c": 4.301}, "sites": [["Ca", "1a", 0, 0, 0], ["Ca", "2f", 0, 0.5, 0.5], ["Ca", "4k", 0.334, 0.334, 0.5], ["Ni", "4j", 0.1147, 0.2778, 0], ["Ge", "1c", 0.5, 0.5, 0], ["Ge", "4j", 0.116, 0.7134, 0], ["Ge", "4j", 0.2124, 0.4901, 0], ["Ge", "4k", 0.0692, 0.19, 0.5]], "relaxed_in": "r²SCAN", "starting_structure": "a guess, made by putting other elements into another crystal's structure, and relaxing or resizing it with learned potentials"}, "values": {"sites": {"Ca1": {"Vzz_1e21_V_per_m2": 0.71, "asymmetry": 0.0, "Vzz_axis": "along c", "isotope": "43Ca", "quadrupole_coupling_size_MHz": 0.699, "highest_NQR_line_MHz": 0.15}, "Ca2": {"Vzz_1e21_V_per_m2": 1.21, "asymmetry": 0.48, "Vzz_axis": "at right angles to c", "isotope": "43Ca", "quadrupole_coupling_size_MHz": 1.19, "highest_NQR_line_MHz": 0.249}, "Ca3": {"Vzz_1e21_V_per_m2": 1.3, "asymmetry": 0.36, "Vzz_axis": "at right angles to c", "isotope": "43Ca", "quadrupole_coupling_size_MHz": 1.28, "highest_NQR_line_MHz": 0.27}, "Ni": {"Vzz_1e21_V_per_m2": -3.52, "asymmetry": 0.18, "isotope": "61Ni", "quadrupole_coupling_size_MHz": 13.8, "highest_NQR_line_MHz": 6.94}, "Ge1": {"Vzz_1e21_V_per_m2": -18.2, "asymmetry": 0.0, "isotope": "73Ge", "quadrupole_coupling_size_MHz": 86.2, "highest_NQR_line_MHz": 14.4}, "Ge2": {"Vzz_1e21_V_per_m2": -9.8, "asymmetry": 0.83, "isotope": "73Ge", "quadrupole_coupling_size_MHz": 46.4, "highest_NQR_line_MHz": 7.29}, "Ge3": {"Vzz_1e21_V_per_m2": 9.0, "asymmetry": 0.84, "isotope": "73Ge", "quadrupole_coupling_size_MHz": 42.6, "highest_NQR_line_MHz": 6.68}, "Ge4": {"Vzz_1e21_V_per_m2": 15.5, "asymmetry": 0.01, "isotope": "73Ge", "quadrupole_coupling_size_MHz": 73.3, "highest_NQR_line_MHz": 12.2}}}, "ground_state": {"method": "r²SCAN", "program": "our DFT code", "energy_above_hull_meV_per_atom": 54, "magnetic_order": "none"}, "notes_on_the_results": {"notes": ["At Ni, Ge1, Ge2, Ge3 and Ge4, a coarser mesh of k-points may change the gradient by up to a quarter, or by 0.04 × 10²¹ V/m² where it is small.", "Where the asymmetry is near 1, Vzz's sign and axis say little."]}, "run_times": {"this_property": ["Our DFT code, r²SCAN single point with electric field gradients, 2 runs (24 atoms): 37 s (192 k-points) and 71 s (400 k-points) on 16 vCPUs (Intel Xeon)."]}}